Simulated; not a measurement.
{"series": "Loss of an alkene from OtBu in M(OtBu)3, in the gas", "what_changes": "the central atom, M", "about": "These values are gathered from the members' own records, and the series may have further members that aren't given here. A pair of members is compared in the methods that have both. The methods disagree on it if two put it in opposite orders, each by more than any stated margin, and it's otherwise too close to tell if one is within that margin. Signs are counted likewise. A percentage is null where the mean size is within the margin. Agreement between methods doesn't show that they're right.", "quantities": [{"quantity": "the reaction's enthalpy at 298 K, in kJ/mol", "methods_and_checks": ["Single points, in Gaussian bases, on PBE0-D3(BJ) structures, with shared vibrational and spin–orbit terms. CCSD(T) is in a triple-zeta basis, with MP2's correction to quadruple zeta. A member may never have been made. The check that follows covers only the members that are marked as within it. On 16 measured enthalpies of reductive elimination (of H2, CH4, SiH4 or a halogen, mostly from groups 13 and 14), ωB97M-V is off by a mean of 11 kJ/mol (3.7%), and passes the marks that were set beforehand."], "members": [{"member": "Sc(OtBu)3", "ωB97M-V": 67.3, "PBE0-D3(BJ)": 74.1, "r²SCAN-D4": 71.5, "ωB97M(2)": 72.0, "CCSD(T)": 69.9}, {"member": "Y(OtBu)3", "ωB97M-V": 65.1, "PBE0-D3(BJ)": 71.7, "r²SCAN-D4": 68.4, "ωB97M(2)": 69.1, "CCSD(T)": 66.7}, {"member": "La(OtBu)3", "ωB97M-V": 66.7, "PBE0-D3(BJ)": 74.8, "r²SCAN-D4": 71.5, "ωB97M(2)": 71.1, "CCSD(T)": 68.6}, {"member": "Lu(OtBu)3", "ωB97M-V": 65.2, "PBE0-D3(BJ)": 71.4, "r²SCAN-D4": 68.4, "ωB97M(2)": 69.7}, {"member": "B(OtBu)3", "ωB97M-V": 60.7, "PBE0-D3(BJ)": 61.1, "r²SCAN-D4": 59.5, "ωB97M(2)": 60.8, "CCSD(T)": 57.2}, {"member": "Al(OtBu)3", "ωB97M-V": 63.5, "PBE0-D3(BJ)": 66.9, "r²SCAN-D4": 64.2, "ωB97M(2)": 64.0, "CCSD(T)": 59.3}, {"member": "Ga(OtBu)3", "ωB97M-V": 64.9, "PBE0-D3(BJ)": 67.2, "r²SCAN-D4": 65.9, "ωB97M(2)": 66.8, "CCSD(T)": 63.0}, {"member": "In(OtBu)3", "ωB97M-V": 67.1, "PBE0-D3(BJ)": 70.2, "r²SCAN-D4": 69.5, "ωB97M(2)": 70.0, "CCSD(T)": 66.8}, {"member": "P(OtBu)3", "ωB97M-V": 59.4, "PBE0-D3(BJ)": 60.7, "r²SCAN-D4": 58.5, "ωB97M(2)": 60.5, "CCSD(T)": 57.3}, {"member": "As(OtBu)3", "ωB97M-V": 58.0, "PBE0-D3(BJ)": 59.4, "r²SCAN-D4": 56.6, "ωB97M(2)": 60.0, "CCSD(T)": 57.1}, {"member": "Sb(OtBu)3", "ωB97M-V": 60.7, "PBE0-D3(BJ)": 63.3, "r²SCAN-D4": 60.8, "ωB97M(2)": 63.2, "CCSD(T)": 60.8}, {"member": "Bi(OtBu)3", "ωB97M-V": 60.6, "PBE0-D3(BJ)": 64.1, "r²SCAN-D4": 61.5, "ωB97M(2)": 64.3}], "agreement": {"margin": 4.0, "all methods": {"on_each_member's_sign": {"agree": 12, "disagree": 0}, "on_each_pair's_order": {"agree": 28, "disagree": 0, "too_close_to_tell": 38}}, "PBE0-D3(BJ) against ωB97M-V": {"on_each_member's_sign": {"agree": 12, "disagree": 0}, "on_each_pair's_order": {"agree": 30, "disagree": 0, "too_close_to_tell": 36}, "mean_difference": 3.81, "mean_absolute_difference_as_percent_of_the_mean_size": 6.0, "mean_absolute_difference_in_changes_between_members_as_percent_of_their_mean_size": null}, "r²SCAN-D4 against ωB97M-V": {"on_each_member's_sign": {"agree": 12, "disagree": 0}, "on_each_pair's_order": {"agree": 32, "disagree": 0, "too_close_to_tell": 34}, "mean_difference": 1.43, "mean_absolute_difference_as_percent_of_the_mean_size": 3.2, "mean_absolute_difference_in_changes_between_members_as_percent_of_their_mean_size": null}, "ωB97M(2) against ωB97M-V": {"on_each_member's_sign": {"agree": 12, "disagree": 0}, "on_each_pair's_order": {"agree": 28, "disagree": 0, "too_close_to_tell": 38}, "mean_difference": 2.69, "mean_absolute_difference_as_percent_of_the_mean_size": 4.3, "mean_absolute_difference_in_changes_between_members_as_percent_of_their_mean_size": null}, "CCSD(T) against ωB97M-V": {"on_each_member's_sign": {"agree": 10, "disagree": 0}, "on_each_pair's_order": {"agree": 19, "disagree": 0, "too_close_to_tell": 26}, "mean_difference": -0.67, "mean_absolute_difference_as_percent_of_the_mean_size": 3.0, "mean_absolute_difference_in_changes_between_members_as_percent_of_their_mean_size": 68.1}}}, {"quantity": "the saddle point's enthalpy over the separate reactants at 298 K, in kJ/mol", "methods_and_checks": ["Single points, in Gaussian bases, on PBE0-D3(BJ) structures, with shared vibrational and spin–orbit terms. CCSD(T) is in a triple-zeta basis, with MP2's correction to quadruple zeta. A member may never have been made. The check that follows covers only the members that are marked as within it. A check on 9 measured activation energies (of β-hydride elimination from alkyls of B, Al and Ga, and of the decay of SiH4, Si2H6 and GeH4) missed its marks, as only 5 gave a saddle in PBE0. With ωB97M-V added for such saddles, 9 of the same cases give one, and ωB97M-V is off by a mean of 10 kJ/mol (6.3%), and most on Si2H6, whose saddle lies under its products. Its changes between like molecules are 83% off, and too few are clear for a verdict."], "members": [{"member": "Sc(OtBu)3", "ωB97M-V": 267.5, "PBE0-D3(BJ)": 259.6, "r²SCAN-D4": 242.5, "ωB97M(2)": 269.1, "CCSD(T)": 275.9}, {"member": "Y(OtBu)3", "ωB97M-V": 274.8, "PBE0-D3(BJ)": 267.0, "r²SCAN-D4": 252.6, "ωB97M(2)": 276.3, "CCSD(T)": 280.2}, {"member": "La(OtBu)3", "ωB97M-V": 269.7, "PBE0-D3(BJ)": 266.1, "r²SCAN-D4": 259.3, "ωB97M(2)": 273.1, "CCSD(T)": 273.7}, {"member": "Lu(OtBu)3", "ωB97M-V": 272.3, "PBE0-D3(BJ)": 264.9, "r²SCAN-D4": 249.8, "ωB97M(2)": 272.6}, {"member": "B(OtBu)3", "ωB97M-V": 240.1, "PBE0-D3(BJ)": 232.3, "r²SCAN-D4": 216.2, "ωB97M(2)": 243.7, "CCSD(T)": 249.3}, {"member": "Al(OtBu)3", "ωB97M-V": 249.2, "PBE0-D3(BJ)": 242.6, "r²SCAN-D4": 226.4, "ωB97M(2)": 250.8, "CCSD(T)": 257.1}, {"member": "Ga(OtBu)3", "ωB97M-V": 244.6, "PBE0-D3(BJ)": 235.8, "r²SCAN-D4": 219.1, "ωB97M(2)": 244.7, "CCSD(T)": 249.7}, {"member": "In(OtBu)3", "ωB97M-V": 248.6, "PBE0-D3(BJ)": 237.7, "r²SCAN-D4": 222.4, "ωB97M(2)": 247.2, "CCSD(T)": 250.5}, {"member": "P(OtBu)3", "ωB97M-V": 211.1, "PBE0-D3(BJ)": 201.8, "r²SCAN-D4": 184.8, "ωB97M(2)": 214.5, "CCSD(T)": 219.9}, {"member": "As(OtBu)3", "ωB97M-V": 218.7, "PBE0-D3(BJ)": 209.4, "r²SCAN-D4": 192.9, "ωB97M(2)": 219.8, "CCSD(T)": 225.4}, {"member": "Sb(OtBu)3", "ωB97M-V": 226.7, "PBE0-D3(BJ)": 217.7, "r²SCAN-D4": 201.0, "ωB97M(2)": 226.4, "CCSD(T)": 232.1}, {"member": "Bi(OtBu)3", "ωB97M-V": 232.6, "PBE0-D3(BJ)": 223.1, "r²SCAN-D4": 207.2, "ωB97M(2)": 230.7}], "agreement": {"margin": 4.0, "all methods": {"on_each_member's_sign": {"agree": 12, "disagree": 0}, "on_each_pair's_order": {"agree": 57, "disagree": 1, "too_close_to_tell": 8}}, "PBE0-D3(BJ) against ωB97M-V": {"on_each_member's_sign": {"agree": 12, "disagree": 0}, "on_each_pair's_order": {"agree": 59, "disagree": 0, "too_close_to_tell": 7}, "mean_difference": -8.16, "mean_absolute_difference_as_percent_of_the_mean_size": 3.3, "mean_absolute_difference_in_changes_between_members_as_percent_of_their_mean_size": 7.8}, "r²SCAN-D4 against ωB97M-V": {"on_each_member's_sign": {"agree": 12, "disagree": 0}, "on_each_pair's_order": {"agree": 59, "disagree": 1, "too_close_to_tell": 6}, "mean_difference": -23.5, "mean_absolute_difference_as_percent_of_the_mean_size": 9.5, "mean_absolute_difference_in_changes_between_members_as_percent_of_their_mean_size": 15.0}, "ωB97M(2) against ωB97M-V": {"on_each_member's_sign": {"agree": 12, "disagree": 0}, "on_each_pair's_order": {"agree": 57, "disagree": 0, "too_close_to_tell": 9}, "mean_difference": 1.08, "mean_absolute_difference_as_percent_of_the_mean_size": 0.7, "mean_absolute_difference_in_changes_between_members_as_percent_of_their_mean_size": 8.4}, "CCSD(T) against ωB97M-V": {"on_each_member's_sign": {"agree": 10, "disagree": 0}, "on_each_pair's_order": {"agree": 40, "disagree": 0, "too_close_to_tell": 5}, "mean_difference": 6.28, "mean_absolute_difference_as_percent_of_the_mean_size": 2.6, "mean_absolute_difference_in_changes_between_members_as_percent_of_their_mean_size": 10.7}}}]}